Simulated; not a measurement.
{"formula": "K4Tb3TmSe8", "space_group": "R-3m", "property": "refractive index and optical absorption", "method": {"name": "r²SCAN+rVV10 by independent particles, moved to HSE06's gap, without excitons, local fields, phonons or spin–orbit coupling", "program": "our DFT code", "known_error": "We have no test with 4f electrons held in the core, and in our tests on 54 other crystals with direct gaps over 1.2 eV, it missed the refractive index measured below the gap by 3% on average."}, "notes": ["The 4f electrons of Tb and Tm are held in the core, so every transition from or to them is missing, and the real crystal can absorb light below these onsets.", "The onsets share the error of HSE06's gap. In our tests on six semiconductors with 4f electrons in the core, HSE06's gap was narrower than the measured one, mostly an edge of absorption, by 0.35 eV on average and by up to 0.6.", "The remaining notes are on the crystal's structure and ground state.", "Tb and Tm are calculated as trivalent, with their 4f electrons held in the core, so those moments and levels are left out. Their PAW files are pslibrary's, regenerated with an added f projector that was set by agreement with VASP.", "Tm's empty 4f level may really lie below the conduction band, and narrow the gap.", "The gap in r²SCAN+rVV10 is usually too narrow, unless a real 4f level lies inside it."], "structure": {"cell": {"a": 8.334, "c": 22.659}, "sites": [["K", "3a", 0, 0, 0], ["K", "9e", 0.5, 0, 0], ["Tb", "9d", 0.5, 0, 0.5], ["Tm", "3b", 0, 0, 0.5], ["Se", "6c", 0, 0, 0.2364], ["Se", "18h", 0.1647, 0.8353, 0.569]], "relaxed_in": "r²SCAN+rVV10", "starting_structure": "a calculated one from the Alexandria database"}, "values": {"refractive_index_at_long_wavelengths": 2.29, "electronic_permittivity": 5.23, "refractive_index_at_589_nm": 2.43, "refractive_index_at_589_nm_by_polarisation": {"across c": 2.49, "along c": 2.31}, "birefringence_at_long_wavelengths": 0.126, "birefringence_at_589_nm": 0.175, "abbe_number": null, "onset_of_direct_absorption_at_1_per_μm_eV": 3.47, "onset_above_band_gap_eV": 0.78, "onset_of_direct_absorption_at_10_per_μm_eV": 3.58, "direct_absorption_at_589_nm_per_μm": 0, "efficiency_of_an_ideal_solar_cell_0.5_μm_thick_by_direct_absorption_percent": 1.4}, "ground_state": {"method": "r²SCAN+rVV10", "program": "our DFT code", "energy_above_hull_meV_per_atom": 1, "magnetic_order_without_4f_moments": "none"}, "notes_on_the_results": {"notes": ["Every transition is moved up by 0.47 eV, which makes the least direct gap 2.68 eV, as in HSE06. That is also its band gap. The calculated cell is nearly 4 copies of a smaller one, whose bands it folds together, so the least direct gap here may be an indirect gap of that smaller cell.", "The transition across r²SCAN+rVV10's least direct gap, at Γ in this cell's folded zone, is forbidden or nearly so: its Kane energy 2|p|²/m is under 0.01 eV. The first transition at that point whose mean Kane energy is 1 eV or more lies 0.81 eV higher.", "Direct absorption that is under 1 per μm, but can still matter in a thick piece, begins at the least direct gap of 2.68 eV.", "Some polarisation reaches 1 per μm at 3.46 eV, and at 3.54 eV all of them do, a spread of 0.09 eV. By axis, it is first reached at 3.46 eV across c and 3.54 eV along c.", "Up to 10 eV, the mean ε₂, smoothed by 0.1 eV, has peaks of 9.3 at 4.1 eV, 8.1 at 6.6 eV and 8.1 at 7.6 eV.", "The mean index rises by 0.1296 from 656 to 486 nm, for an Abbe number of 11.1, which doesn't count, since the crystal absorbs at or near those wavelengths.", "Sunlight (AM1.5G) offers 4.2 mA/cm² above the band gap of 2.68 eV, of which a film 500 nm thick on a mirror, with no reflection at its front, absorbs 0.6. With only the radiative loss of a perfect absorber with that gap, a film's efficiency would be 1.4%."]}, "run_times": {"this_property": ["Our DFT code, HSE06 single point with band energies (16 atoms, 25 k-points, bands at 2 k-points): 3.1 min on 16 vCPUs (Intel Xeon).", "Our DFT code, r²SCAN+rVV10 single point with independent-particle optics (16 atoms, 50 k-points, 205 bands, k·p interpolation between the k-points): 3.6 min on 4 vCPUs (Intel Xeon).", "Our DFT code, r²SCAN+rVV10 single point with independent-particle optics (16 atoms, 50 k-points, 1 k-point for the optics, 50 empty bands): 84 s on 4 vCPUs (Intel Xeon).", "Together these used 70 vCPU-minutes."]}}